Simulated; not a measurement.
{"formula": "SrCaLa2", "space_group": "R3m", "property": "electric field gradients and quadrupole couplings", "method": {"name": "r²SCAN", "program": "dft", "known_error": "In our tests on 74 crystals, none a known magnet or with a U, 83 quadrupole couplings lay typically 10% from the measured ones, but small ones can be far off, and in four salts with nearly degenerate d orbitals Fe's Mössbauer splittings were mostly 1.6 to 3 times too large."}, "notes": ["The gradients are those of the magnetic state, whose order, uneven filling of the orbitals or slight distortion can give a site a gradient or an asymmetry that the structure's symmetry forbids. An NQR line leaves out the hyperfine field of that order, which would split it.", "The remaining notes are on the crystal's structure and ground state.", "r²SCAN can give a metal moments that are too large, or that the real one lacks, and can choose the wrong order."], "caution": "Some of these results are doubtful; see the notes after them.", "structure": {"cell": {"a": 3.96, "c": 39.199}, "sites": [["Sr", "3a", 0, 0, 0], ["Ca", "3a", 0, 0, 0.2451], ["La", "3a", 0, 0, 0.4954], ["La", "3a", 0, 0, 0.7536]], "relaxed_in": "r²SCAN", "starting_structure": "a calculated one from the Alexandria database"}, "values": {"sites": null}, "ground_state": {"method": "r²SCAN", "program": "dft", "energy_above_hull_meV_per_atom": 36, "magnetic_order": "ferromagnetic", "kind_of_order_is_decided_in_this_method": false}, "notes_on_the_results": {"notes": ["The gradients are for atoms at rest. Vzz is the tensor's principal value of largest size, in 10²¹ V/m², and η its asymmetry. C_Q is the size of eQVzz/h, for ¹³⁹La, which has spin 7/2 and Q = +206 mb (Stone, IAEA, INDC(NDS)-0833, 2021). A site's number counts its element's sites in the structure's order. None is given as a value, since a gradient at La didn't settle.", "The gradient at La1 didn't settle, since its Vzz of about +1.98 changes by 1.50 on a coarser mesh of k-points.", "At La2, Vzz = +1.11 along c and η = 0, so ¹³⁹La has C_Q = 5.50 MHz and its highest NQR line at 1.18 MHz. A coarser mesh of k-points changes it by 18%.", "Vzz at other sites: Sr −2.58, Ca −0.31. Vzz at Sr and Ca is unsure, since it changes much with the k-points.", "At another element's site that isn't called unsure, a coarser mesh of k-points may change the gradient by up to a quarter, or by 0.04 × 10²¹ V/m² where it is small.", "The remaining notes are on the crystal's structure and ground state.", "The magnetic order is undecided, since no order with opposed spins was tried."]}, "run_times": {"this_property": ["r²SCAN single point with electric field gradients, 2 runs (4 atoms, spin-polarised): 2.6 min (2,646 k-points) and 15 min (5,488 k-points) on 16 vCPUs."]}}